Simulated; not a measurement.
{"formula": "Y", "space_group": "P6_3/mmc", "property": "the elastic constants, and the bulk, shear and Young's moduli, in a hybrid", "method": {"name": "small strains in a hybrid, starting from the crystal as relaxed in r²SCANh", "program": "dft", "run_in": "r²SCANh", "in_general": "The crystal is strained slightly along each independent direction, in the hybrid that relaxed it and its own magnetic order. Each cell's atoms are relaxed on a coarse k-mesh, and r²SCAN's change of stress on a fine one corrects for that, except in a magnetic or correlated insulator, or where a strain nearly closes r²SCAN's gap. The moduli are Hill's means at 0 K. The DFT code relaxes the crystal and each strained cell's atoms, and gives the stresses. Our own scripts combine them and fit the constants."}, "caution": "Some of these results are doubtful; see the notes after them.", "values": {"bulk_modulus_in_GPa": 43, "shear_modulus_in_GPa": 32, "Young's_modulus_in_GPa": 76}, "structure": {"cell": {"a": 3.646, "c": 5.907}, "sites": [["Y", "2c", "1/3", "2/3", 0.25]], "relaxed_in": "r²SCANh", "starting_structure": "a measured one from the Crystallography Open Database"}, "notes_on_the_results": {"notes": ["The DFT code strained the relaxed crystal in r²SCANh. Its largest moment is 0.44 μB. Its stresses are corrected for a coarse k-mesh by runs of r²SCAN. r²SCAN has next to no gap there, so that correction is rough. With unscreened exchange a metal's shear constants may be further off. HSE06 is poor for d metals. In a magnetic alloy or element, r²SCANh has several states of the d orbitals, and one of lower symmetry may lie below this one. In our tests in HSE06 one did in four of eight such metals, by 0.04 to 0.21 eV per atom.", "Elastic constants in GPa (atoms relaxed under strains of about 2%, x along a and y in the plane of a and b): C₁₁ = 87.4, C₁₂ = 28.8, C₁₃ = 14.7, C₃₃ = 96.0, C₄₄ = 29.7.", "A polycrystal, by Hill's mean: bulk modulus 43.0 GPa, shear modulus 31.6 GPa, Young's modulus 76.1 GPa, Poisson's ratio 0.20.", "With 1,176 k-points on the coarse mesh in place of 847, the bulk and shear moduli are 43.0 and 31.6 GPa, and single strains' stiffnesses move by up to 1%.", "Held at the hybrid's lattice and not its own, and with its atoms relaxed, r²SCAN gives a bulk modulus of 40.7 GPa and a shear modulus of 28.4 GPa."], "on_the_method": {"caveats": ["The DFT code strained the relaxed crystal in r²SCANh. Its largest moment is 0.44 μB. Its stresses are corrected for a coarse k-mesh by runs of r²SCAN.", "With 1,176 k-points on the coarse mesh in place of 847, the bulk and shear moduli are 43.0 and 31.6 GPa, and single strains' stiffnesses move by up to 1%.", "r²SCAN has next to no gap there, so that correction is rough. With unscreened exchange a metal's shear constants may be further off. HSE06 is poor for d metals. In a magnetic alloy or element, r²SCANh has several states of the d orbitals, and one of lower symmetry may lie below this one. In our tests in HSE06 one did in four of eight such metals, by 0.04 to 0.21 eV per atom."]}}, "run_times": {"this_calculation": ["r²SCAN relaxation in a fixed cell for the elastic constants, 5 runs (2 atoms, 6,776 k-points, spin-polarised): from 14 s (1 step) to 3.4 min (4 steps) on 16 vCPUs, summing to 5.9 min.", "r²SCANh relaxation in a fixed cell for the elastic constants, 5 runs (2 atoms, 847 k-points, spin-polarised, 1 step): 93 s to 5.6 min each on 16 vCPUs, summing to 16 min.", "r²SCAN single point for the elastic constants, 12 runs (2 atoms, spin-polarised): from 23 s (847 k-points) to 87 s (1,176 k-points) on 4 vCPUs (Intel Xeon), summing to 11 min.", "r²SCAN single point for the elastic constants, 2 runs (2 atoms, 6,776 k-points, spin-polarised): 44 to 52 s each on 16 vCPUs.", "r²SCANh single point for the elastic constants, 4 runs (2 atoms, 1,176 k-points, spin-polarised): 83 s to 15 min each on 16 vCPUs, summing to 25 min.", "Together these used 14 vCPU-hours."]}}